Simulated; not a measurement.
{"title": "ClF₃ breaking its Cl–F bond, on bare AlN(10-10)", "sort": "an etchant's dissociation", "process": "chemical etching, by neutral molecules or atoms in a vacuum, with no ions, light or solvent", "equation": "the surface + ClF₃(g) → ClF (on 1 N) + 2 F (each on 1 Al)", "notation": "A star marks an atom that is bound to the rest of the solid, a dot a dangling bond, and (g) one molecule or atom in the gas.", "surface": "bare AlN(10-10).", "molecules": ["ClF₃, chlorine trifluoride"], "series": [{"series": "A molecule breaks one of its bonds on a bare surface (the surface: bare AlN(10-10))", "what_changes": "the etchant", "here": "ClF₃"}, {"series": "A molecule breaks one of its bonds on a bare surface (the etchant: ClF₃)", "what_changes": "the surface and its site", "here": "bare AlN(10-10)"}], "method": {"slab": "The slab was cut from the bulk crystal, with 4 bilayers and a bare, relaxed back. The lowest 2 are held. For this record DFT relaxed all but the 48 held atoms of the slab's 96 (Al₄₈N₄₈), in a periodic cell of 10.56 by 9.95 Å at 118° (0.93 nm²) that is 25 Å high. The cell's sides and the held atoms' places were set beforehand, with our DFT code, another plane-wave PAW code.", "dft": "Plane-wave PAW DFT in VASP 6.6.1, with a cutoff of 500 eV, the Γ point alone, Gaussian smearing of 0.01 eV and a dipole correction. Each gas is one molecule in a box, at the same cutoff. The PAW datasets are VASP's Al, Cl_h, F_GW_new and N_GW_new, whose projectors are applied in real space on slabs. Structures were converged on r²SCAN+rVV10's own forces, to 0.03 eV/Å unless a doubt says otherwise, by our optimiser, in which a learned potential only chooses the next point. Each energy is then a single point from a fresh start, with its total moment held at a whole number. Where a closed shell on a slab had orbitals that polarise easily, or a narrow gap, a start with opposed moments was tried too, and a triplet if that won, if the gap was narrow or, in r²SCAN+rVV10, if one atom had filled and empty levels close together. A molecule with a small gap was tried at other total moments. Other methods began from r²SCAN+rVV10's moments, and on a slab kept an open shell's total. The lowest state is given, and that search can miss a lower one. The values in HSE06-D3(BJ), rev-vdW-DF2 and RPBE are such single points on r²SCAN+rVV10's structures, and not those methods' own minima or saddles. RPBE has no dispersion term, so can put a state that dispersion binds, as it does a large adsorbed molecule, far too high. Short launches in RPBE start each run, seed its spins, and print the charges of r²SCAN+rVV10's orbitals, which they then hold still. Their energies and forces, of which VASP can warn, aren't used. HSE06's exact exchange is on VASP's coarser grid (PRECFOCK = Fast), which by an estimate puts about 1% of such cases off by 0.02 to 0.05 eV, or over 10% of a small value.", "search": "Paths were searched with the potential PET-MAD (PET-MAD-S 1.6, learned from r²SCAN without spin), with D3(BJ) added. From 6 choices of reacting atoms it relaxed 80 poses with the bonds half made, tried to climb from 0 of them to saddles, and drove the bonds from 10 other starts, and found 10 paths, repeats included. One of the lowest paths was then tried in DFT. A lower path, or another reaction altogether, may exist. Any barrier between the gas and the path's start wasn't searched for in DFT. Beside those counts, a second search from 21 new starts, with another learned potential, offered DFT no further path. The lowest product was sought from poses of the whole gas, and then by 362 relaxations in another learned potential, with the fragments set down at random sites or as in like cases' products. DFT relaxed 2 of the forms that those searches gave. The times that are listed leave out those searches' runs on the potentials.", "zero_point_terms": "They are harmonic, from the vibrations of 10 atoms at and around the reacting bonds, with all the others held. DFT's are from central differences of 0.03 Å, which soften the turning of an X–H, so that a free H₂'s or HF's reads up to about 200i cm⁻¹. "}, "known_errors": ["This sort of step hasn't been checked against measurements. Where 17 saddles from the same search were set against experiments, mostly for small molecules on silicon and metals, r²SCAN+rVV10's energy from the gas was off by 0.38 eV on average (70% of their mean size), and too low in 16. These checks, and any counts of repeated searches, are from calculations in our DFT code, another code. The quickest 26 of 28 steps that were searched afresh in both codes had the same sort of outcome, though in one a search found only a part of the path. Their r²SCAN+rVV10 barriers and other energies differed by a mean 0.018 eV (under 2%), and by at most 0.05 eV but for two reaction energies (0.13 and 0.28 eV), whose searches probably found different products. The other 2 weren't compared.", "In a random 44 steps with a whole barrier, a harder search from another seed moved that by a mean 0.04 eV (3%), and lowered no highest saddle by over 0.05 eV, but in two it found only a barrier 0.3 or 0.5 eV (5 or 48%) higher. Of eight with a partial or stray path, it lowered one by 1.05 eV (75% of those barriers' mean). Of 11 with no barrier, it gave a saddle in one. ", "Energies are electronic ones, extrapolated to no smearing, with no zero-point, thermal or entropy terms and no spin–orbit coupling. They hold for this slab and coverage, and the slab's size wasn't varied for this case."], "doubts": ["Some of these results are doubtful; see the notes after them."], "reacting_bonds": {"mechanism_searched": "One Cl–F bond parts. The halves were drawn towards open atoms of the surface, but are free to end anywhere, or to part further.", "site_and_mechanism": "with F drawn to Al and Cl to N", "bonds_to_break": ["F98–Cl97"], "pairs_that_the_search_drew_together": ["Al85–F98", "N91–Cl97"]}, "outcome": "No barrier was found along this path. DFT followed it downhill to the reacted state. It starts 0.60 eV below the reactants apart, with the gas's nearest atom 3.2 Å from one of the surface's. The lowest product found with the same fragments as the path's end is ClF (on 1 Al) + 2 F (each on 1 Al), which leaves two unpaired electrons on the surface's anions. A separate search gave no usable product with just one of the gas's bonds parted.", "values": [{"quantity": "barrier from the path's start to its end", "definition": "No saddle was found, in r²SCAN+rVV10. The other methods didn't test that.", "eV": {"r²SCAN+rVV10": 0.0}}, {"quantity": "reaction energy", "definition": "The energy of the path's end less that of the reactants apart. It's negative where the step releases energy. The product is the minimum in which this path ends, and may not be the lowest.", "eV": {"r²SCAN+rVV10": -6.84, "HSE06-D3(BJ)": -6.54, "rev-vdW-DF2": -6.17, "RPBE": -5.52}, "agreement": "The slab's 3 methods with dispersion agree on the sign, and span 0.67 eV, or 10% of r²SCAN+rVV10's value. RPBE, without dispersion, has the same sign as r²SCAN+rVV10.", "zero_point_term_to_add_eV": {"r²SCAN+rVV10": -0.01}}, {"quantity": "reaction energy to the lowest product found", "definition": "The energy of splitting into the same fragments, to the lowest product of a separate search over sites and conformers, which a learned potential proposed and DFT relaxed. No path to that product was calculated. This case's series take this value. In it Cl97 is bonded to F99 and Al87; F98 is bonded to Al85; F100 is bonded to Al86.", "eV": {"r²SCAN+rVV10": -7.88, "HSE06-D3(BJ)": -7.58, "rev-vdW-DF2": -7.02, "RPBE": -6.52}, "agreement": "The slab's 3 methods with dispersion agree on the sign, and span 0.86 eV, or 11% of r²SCAN+rVV10's value. RPBE, without dispersion, has the same sign as r²SCAN+rVV10."}], "states": {"about": "All of these are r²SCAN+rVV10's, unless a key names another method. An atom's number is its place in the cell, and a bonded neighbour is any atom within about 1.3 times the sum of the covalent radii, which at a saddle can be a mere contact. Energies count from the surface before the step, with any arriving gas far away. An atom's moment is that within its Voronoi cell. A slab's gap and edges are those of the whole thin slab at its k-points, surface states and underside included, so they aren't the material's own. Where a molecule has no bound empty level, its LUMO is a state of its box. The dipole is the whole cell's, and is positive where its positive end is on top. Bader's charges are from VASP's smooth valence density, in basins that critic2 found, and in tests lay up to 0.23 e from those of our DFT code (about 6% of Si's, and 10% of H's). ", "in_order": [{"state": "the surface before the step", "is": "a minimum", "bonded_neighbours_Å": {"Al85": "N91 1.76, N81 1.83, N79 1.83", "N91": "Al85 1.76, Al76 1.83, Al74 1.83"}, "bader_charges_e": {"Al85": 2.34, "N91": -2.33}, "gap_eV": {"r²SCAN+rVV10": 3.12, "HSE06-D3(BJ)": 3.89}, "band_edges_from_the_vacuum_eV": {"r²SCAN+rVV10": {"highest_filled": -5.85, "lowest_empty": -2.73}, "HSE06-D3(BJ)": {"highest_filled": -6.34, "lowest_empty": -2.45}}, "dipole_e_Å": -0.01}, {"state": "the arriving gas", "is": "a molecule of ClF₃", "lengths_Å": {"F98–Cl97": 1.72}, "bonded_neighbours_Å": {"Cl97": "F99 1.61, F98 1.72, F100 1.72", "F98": "Cl97 1.72"}, "bader_charges_e": {"Cl97": 1.3, "F98": -0.47}, "homo_lumo_gap_eV": {"r²SCAN+rVV10": 3.45, "HSE06-D3(BJ)": 5.15}}, {"state": "the path's start", "is": "no minimum, but the point from which DFT's free relaxation began, as the potential's search placed it", "energy_eV": -0.6, "lengths_Å": {"F98–Cl97": 1.76, "Al85–F98": 3.25, "N91–Cl97": 3.23}}, {"state": "the path's end", "is": "a minimum", "energy_eV": -6.84, "lengths_Å": {"F98–Cl97": 2.84, "Al85–F98": 1.67, "N91–Cl97": 1.89}, "bonded_neighbours_Å": {"Al85": "F98 1.67, N79 1.87, N81 1.87, N91 1.93, Cl97 2.81", "N91": "Cl97 1.89, Al76 1.91, Al74 1.91, Al85 1.93", "Cl97": "F99 1.81, N91 1.89, Al85 2.81", "F98": "Al85 1.67"}, "bader_charges_e": {"Al85": 2.44, "N91": -1.7, "Cl97": 0.41, "F98": -0.85, "sum over the atoms from the gas": -1.69}, "moments_muB": {"cell": 2.0, "N92": 0.84, "Cl97": 0.36, "F99": 0.3, "N91": 0.26}, "gap_eV": {"r²SCAN+rVV10": 0.86, "HSE06-D3(BJ)": 1.83}, "dipole_e_Å": -0.89}]}, "structures": {"about": "Positions in Å of the reacting groups and the atoms that hold them, with the vacuum along +z. The minima and saddles are r²SCAN+rVV10's. The slab is periodic in its plane, so two bonded atoms may be printed a cell apart.", "the path's start": "Al74 -4.68 8.76 14.11; Al76 -1.94 10.23 14.11; N79 -3.23 6.06 14.03; N81 -0.50 7.52 14.03; Al85 -2.20 7.42 14.72; Al86 -4.56 11.83 14.67; N91 -3.04 8.98 14.93; Cl97 -3.12 9.04 18.16; F98 -2.22 7.54 17.97; F99 -3.01 8.83 19.77; F100 -4.00 10.50 18.44", "the path's end": "Al74 -4.72 8.74 14.06; Al76 -1.90 10.25 14.06; N79 -3.25 6.06 13.98; N81 -0.49 7.53 13.98; Al85 -2.09 7.22 14.89; Al86 -4.50 11.73 14.89; N91 -3.00 8.92 14.87; Cl97 -3.08 9.06 16.75; F98 -1.74 6.58 16.39; F99 -3.51 9.78 18.36; F100 -4.39 11.53 16.52"}, "notes_on_the_results": {"doubts": ["By the path's end, Cl97–F100 parted too. The search didn't ask for that, and the energies include it.", "The total spin changes between the path's start and the path's end. The crossing between the spin states wasn't calculated, and may lie higher or slow the step."]}, "run_times": ["search for the step's paths with the learned potential PET-MAD and D3(BJ) (100 atoms): 528 s on 16 vCPUs (AMD EPYC).", "starts for a second search with the learned potential PET-MAD and D3(BJ) (100 atoms): 401 s on 8 vCPUs (AMD EPYC).", "searches for saddles and their ends with a learned potential, and not DFT (100 atoms): 10 s on one shared H100.", "r²SCAN+rVV10 relaxation in VASP, with the learned potential PET-MAD choosing the steps (96 atoms): 227 s on 16 vCPUs (AMD EPYC).", "r²SCAN+rVV10 single point in VASP, after a rough start in RPBE, 8 runs (96 to 100 atoms): 160 to 1,633 s each on 32 vCPUs (AMD EPYC, Intel Xeon).", "r²SCAN+rVV10 relaxation of a molecule in VASP, with the learned potential PET-MAD choosing the steps (4 atoms): 225 s on 8 vCPUs (Intel Xeon).", "r²SCAN+rVV10 single point of a molecule in VASP, after a rough start in RPBE (4 atoms): 160 s on 8 vCPUs (AMD EPYC).", "r²SCAN+rVV10 search for saddles and their ends in VASP, with the learned potential PET-MAD choosing the steps, 2 runs (100 atoms): 1,354 to 6,037 s each on 32 vCPUs (Intel Xeon).", "r²SCAN+rVV10 relaxation in VASP, with the learned potential PET-MAD choosing the steps, 4 runs (100 atoms): 764 to 2,758 s each on 32 vCPUs (AMD EPYC, Intel Xeon).", "rev-vdW-DF2 single point in VASP, after a rough start in RPBE, 3 runs (96 to 100 atoms): 239 to 465 s each on 16 vCPUs (AMD EPYC, Intel Xeon).", "RPBE single point in VASP, after a rough start in RPBE, 3 runs (96 to 100 atoms): 148 to 396 s each on 16 vCPUs (AMD EPYC, Intel Xeon).", "HSE06-D3(BJ) single point in VASP, after a rough start in RPBE, 3 runs (96 to 100 atoms): 527 to 742 s each on 32 vCPUs (AMD EPYC, Intel Xeon).", "rev-vdW-DF2 single point of a molecule in VASP, after a rough start in RPBE (4 atoms): 90 s on 8 vCPUs (AMD EPYC).", "RPBE single point of a molecule in VASP, after a rough start in RPBE (4 atoms): 54 s on 8 vCPUs (AMD EPYC).", "HSE06-D3(BJ) single point of a molecule in VASP, after a rough start in RPBE (4 atoms): 32 s on 8 vCPUs (AMD EPYC).", "r²SCAN+rVV10 force constants by finite differences in VASP, 2 runs (96 to 100 atoms): 1,542 to 3,700 s each on 32 vCPUs (AMD EPYC).", "r²SCAN+rVV10 force constants by finite differences in VASP (4 atoms): 661 s on 8 vCPUs (AMD EPYC)."]}